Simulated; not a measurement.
{"series": "Exchange of hydroxide, oxide or water for C₂H₅NO₂, to give M(VI) with 1 × acetohydroxamate, at a net charge of −2", "what_changes": "the element M", "about": "These values are gathered from the members' own records, and the series may have further members that aren't given here. A pair of members is compared in the methods that have both. The methods disagree on it if two put it in opposite orders, each by more than any stated margin, and it's otherwise too close to tell if one is within that margin. Signs are counted likewise. A percentage is null where the mean size is within the margin. Agreement between methods doesn't show that they're right.", "quantities": [{"quantity": "log₁₀ K of exchange, with 12 outer waters", "methods_and_checks": ["Single points in def2-TZVPD and SMD water, with any CCSD(T) in a local approximation (DLPNO) and near its basis limit, on B3LYP-D4's structures and vibrations of the lowest forms that a learned potential proposed, at 25 °C. Any CCSD(T) has ωB97M-V's outer waters. All methods share their arrangements, which scatter by about 6 kJ/mol a solute, so small differences between members may be chance. We found too few measured constants of this sort to check it. As a rough guide, this is the check of our binding constants. Against 553 binding constants that were measured, or follow from measured constants, ωB97M-V's values with 12 outer waters were 2.5 powers of ten off on average (50% of their mean size), with a mean error of +1.8.", {"for": ["Mo"], "about": "The local approximation can err more for a metal's oxo ions than for other species. On seven such reactions it was within 0.04 eV of canonical CCSD(T) for four, and off by 1.0, 2.2 and 2.3 powers of ten for the rest, the last being for HMnO₄'s pKa with no outer waters, which it puts at −2.0 against the canonical −4.3 (about 50% off)."}], "members": [{"member": "Mo", "note": "[MoO₄]²⁻ + C₂H₅NO₂ ⇌ [MoO₃(C₂H₃NO₂)]²⁻ + H₂O.", "ωB97M-V": -2.2, "PBE0-D3(BJ)": -3.8, "r²SCAN-D4": -2.1}, {"member": "W", "note": "[WO₄]²⁻ + C₂H₅NO₂ ⇌ [WO₃(C₂H₃NO₂)(H₂O)]²⁻.", "ωB97M-V": 0.7, "PBE0-D3(BJ)": -2.3, "r²SCAN-D4": 0.4}]}, {"quantity": "log₁₀ K of exchange, with no outer waters", "methods_and_checks": ["Single points in def2-TZVPD and SMD water, with any CCSD(T) in a local approximation (DLPNO) and near its basis limit, on B3LYP-D4's structures and vibrations of the lowest forms that a learned potential proposed, at 25 °C. Each species' form was chosen by ωB97M-V, allowing for outer waters, and so needn't be its lowest without them, or in another method. We found too few measured constants of this sort to check it. As a rough guide, this is the check of our binding constants. Against 553 binding constants that were measured, or follow from measured constants, ωB97M-V's values with no outer waters were 9.3 powers of ten off on average (185% of their mean size), with a mean error of +9.3.", "The local approximation can err more for a metal's oxo ions than for other species. On seven such reactions it was within 0.04 eV of canonical CCSD(T) for four, and off by 1.0, 2.2 and 2.3 powers of ten for the rest, the last being for HMnO₄'s pKa with no outer waters, which it puts at −2.0 against the canonical −4.3 (about 50% off)."], "members": [{"member": "Mo", "note": "[MoO₄]²⁻ + C₂H₅NO₂ ⇌ [MoO₃(C₂H₃NO₂)]²⁻ + H₂O.", "ωB97M-V": 0.3, "PBE0-D3(BJ)": -0.6, "r²SCAN-D4": 1.1, "LC-ωPBE-D3(BJ)": -1.0}, {"member": "W", "note": "[WO₄]²⁻ + C₂H₅NO₂ ⇌ [WO₃(C₂H₃NO₂)]²⁻ + H₂O.", "ωB97M-V": 1.9, "PBE0-D3(BJ)": 0.8, "r²SCAN-D4": 2.3, "LC-ωPBE-D3(BJ)": 0.7}]}, {"quantity": "the product's shortest bond from the centre to that ligand, in Å", "methods_and_checks": ["B3LYP-D4 in C-PCM water, with no outer waters. Each species' form was chosen by ωB97M-V, allowing for outer waters, and so needn't be its lowest without them, or in another method."], "members": [{"member": "Mo", "note": "In [MoO₃(C₂H₃NO₂)]²⁻.", "B3LYP-D4": 2.025}, {"member": "W", "note": "In [WO₃(C₂H₃NO₂)]²⁻.", "B3LYP-D4": 2.03}]}]}